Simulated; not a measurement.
{"fragment": "H2", "formula": "H2", "covered_by": "Me-amd*, 5 in the cell, or 3.1 a nm²", "abbreviations": {"Me-amd": "N,N'-dimethylacetamidinate, C4H9N2"}, "face": "Ru(0001)", "about": "Part of a network of reactions for the thermal atomic layer deposition of Ru on itself. The slab was cut from the crystal at rev-vdW-DF2's lattice (a = 2.711, c = 4.276 Å), and is 6.4 Å thick, with its lowest 50% of atoms held. In rev-vdW-DF2's tests of this slab with Cl, CO and an adatom, a finer k-mesh than the energies' moved an energy of adsorption by up to 0.01 eV (0.5%), a wider cell (where the site was the same) by 0.01 eV (0.6%), and more held layers by 0.07 eV (3.3%), where the percentages are of those energies' mean size.", "method": "Plane-wave PAW DFT in our DFT code. rev-vdW-DF2 made the structures and vibrations, from starts that learned potentials proposed, and r²SCAN+rVV10, optB88-vdW and RPBE are single points on those structures. optB88-vdW is close kin to rev-vdW-DF2, so their agreement shows little. RPBE has no dispersion, so it binds large fragments too weakly, to the slab and to each other. A star marks what is adsorbed. Energies are electronic, with no zero-point energy unless they say so. PET-MAD ran with D3 dispersion. The slab is Ru100, with its lowest 50 atoms held, in a cell of 1.59 nm² by 25 Å, with a dipole correction. Its k-mesh is 2×2 shifted for structures and 3×3 shifted for energies, which are extrapolated from a Gaussian smearing of 0.2 eV. Each energy had a search for lower electronic states. rev-vdW-DF2's also tested for a magnet, and the other methods have spin only where it found one. In a bond or a structure the slab's atoms are marked (s) and the layer's (l), and z is from the slab's highest atom under the layer alone. Atoms count as bonded within 1.22 times the sum of their covalent radii plus 0.1 Å, and hollows of different stacking aren't told apart. Wavenumbers are with the slab held still, so by the reduced mass the stretch of a bond to one of its atoms is too low, by up to about half where that atom is much the lighter. The layer is held still too, so the stretch of a heavy atom's bond to one of its light atoms can be several times too low. The layer's copies are spectators, and whatever the equation names is added to them. Every structure has that same count, which stay whole on the slab but are arranged anew, and its energy is taken against the layer alone, as its own search arranged it, which needn't be the lowest way. What is added can squeeze the spectators into the rest of a small cell, which can cost more than on a wide face at this coverage. Only a metal atom that is added, bare or in a complex, may bond to spectators, and not if one of its ligands is their like. Any other bond to one counts as another species, and so as another step. Whether such a layer would form, or last at a process's temperature, isn't tested here.", "the_layer_alone_in_rev-vdW-DF2": {"copies_by_their_bonds": {"N to 1 Ru (×2)": 3, "N to 1 Ru; N to 2 Ru": 2}}, "known_errors": ["Against 9 binding energies of H, O and small molecules on Ru, Rh and Ir, derived from measurements, the mean absolute error was 0.33 eV (29% of the mean size) in rev-vdW-DF2, 0.49 (43%) in r²SCAN+rVV10, 0.33 (29%) in optB88-vdW and 0.29 (25%) in RPBE. In rev-vdW-DF2, all of them were too strong. RPBE's error is mostly that of NH₃ and two alkanes, which it binds too weakly or not at all. In rev-vdW-DF2, 7 differences between them of over 0.2 eV (0.61 on average) were 25% off, and 100% had the right sign. So rev-vdW-DF2 missed our pass mark (0.2 eV and 25%, with differences under 50% off and 85% right in sign). Trends between faces are barely tested. No measured case had a halogen, a precursor or a large ligand, or was on Mo or a compound.", "That check is of clean faces. Among spectators only two values were checked, water's binding among O on Ru and CO's barrier to burning among O on Rh (with 0.44 of a layer, against the measured 0.5), and the mean absolute error was 0.18 eV (20% of the mean size) in rev-vdW-DF2, 0.33 (37%) in r²SCAN+rVV10, 0.18 (21%) in optB88-vdW and 0.27 (30%) in RPBE. These are too few for a pass.", "A lower arrangement may exist. A fragment that is no step's reactant has seldom had such a start.", "Of 161 random states and tops on covered faces, a search twice as long from another seed found one lower by over 0.1 eV for 29 (18%), by 1.12 eV at most, and only a higher one for 25. It found one for 1 of the 2 that had none.", "In 14 random cases with no spin in the narrower cells, VASP's r²SCAN+rVV10 gave the saddles' heights over their two ends within 0.008 eV of this program's on average (1.0% of their mean size), and 0.04 eV at worst."], "search": "The learned potential PET-MAD relaxed 56 starts, and then 32 changes to the lowest. The starts brought the free molecule down onto the layer or into a hole in it, or took its poses from the clean face, so a lower form may lie behind a barrier. Some were set aside, as it broke up (2 starts). Another learned potential relaxed the lowest again. DFT relaxed 5 of the proposed structures.", "reaction": "H2(g) → H2*", "its_energy_eV": {"covered": {"rev-vdW-DF2": -0.35, "r²SCAN+rVV10": -0.5, "optB88-vdW": -0.25, "RPBE": 0.04, "range": "0.54 eV, 189% of their mean size (0.25 eV without RPBE)", "signs": "differ, but only by RPBE's"}, "clean": {"rev-vdW-DF2": -0.52, "r²SCAN+rVV10": -0.69, "optB88-vdW": -0.44, "RPBE": -0.28}}, "rise_from_the_clean_face_eV": {"rev-vdW-DF2": 0.18, "r²SCAN+rVV10": 0.19, "optB88-vdW": 0.2, "RPBE": 0.32, "range": "0.14 eV, 63% of their mean size (0.02 eV without RPBE)", "signs": "agree"}, "entrance": "PET-MAD pressed the molecule through the layer onto the slab and lifted it off in several ways, and DFT relaxed only the highest point of the lowest one or two, with the height of its centre held and springs that keep its bonds from stretching far, which can raise it. A point whose layer then moved by over 0.8 Å is passed over, so the easiest way in may be lower. It lay 6.6 Å from the slab, and at 0.06 eV against the free molecule in rev-vdW-DF2. So no clear barrier over the gas was seen, but the potential may hide one further in. The layer moved by up to 0.4 Å in that relaxation, so a point further in may lie higher.", "in_rev-vdW-DF2": {"bonded": "H to 1 Ru (×2)", "bonded_on_the_clean_face": "H to 1 Ru (×2)", "bonds_to_the_slab_Å": {"H1–Ru(s)": [1.73], "H2–Ru(s)": [1.72]}, "own_bonds_Å": {"H1–H2": 0.93}, "bader_charge_e": -0.08, "bader_charges_e": {"H1": -0.04, "H2": -0.04}, "work_function_eV": {"the_layer_alone": 2.63, "with_it": 2.51}, "wavenumbers_cm-1": "232 368 458 801 1737 2204", "to_the_nearest_spectators_Å": ["H2–H(l) 2.21", "H2–N(l) 2.54", "H1–H(l) 2.56"], "structure_Å": "H1 0.00 0.00 1.60; H2 -0.28 0.89 1.66; Ru(s) -0.16 0.57 -0.03; H(l) -1.91 1.36 3.08; N(l) 1.35 2.79 2.09; H(l) -1.62 -1.95 1.95"}, "notes": ["Some of the clean face's values are from a cell of another width."], "doubts": ["Some of these results are doubtful; see the notes after them."], "notes_on_the_results": {"doubts": ["In rev-vdW-DF2 2 of 5 starts of H2* didn't stay as they were. The lowest of those became 2 H*, 0.52 eV below the given state, which may be short-lived.", "On PET-MAD 9 of 40 starts of H2* on the clean face broke up, so it may split as it lands. Its state is only the lowest that stayed whole."]}, "run_times": ["a search for a fragment's layers with the learned potential PET-MAD (220 atoms): 5,787 s on 16 vCPUs (AMD EPYC).", "anneals by molecular dynamics, and relaxations with a learned potential, and not DFT (175 atoms): 136 s on one shared H100.", "relaxations with a learned potential, and not DFT, 2 runs (175 to 177 atoms): 3 to 4 s each on one shared H100.", "rev-vdW-DF2 relaxation of a slab in our DFT code, 9 runs (175 to 177 atoms): 212 to 1,322 s each on 16 vCPUs (AMD EPYC, Intel Xeon).", "rev-vdW-DF2 single point on a slab in our DFT code, with a search for lower electronic states, 4 runs (175 to 177 atoms): 58 to 1,041 s each on 16 vCPUs (AMD EPYC).", "a search for a fragment's poses with the learned potential PET-MAD (102 atoms): 235 s on 16 vCPUs (AMD EPYC).", "a search for a fragment's poses among spectators with the learned potential PET-MAD (177 atoms): 1,874 s on 16 vCPUs (AMD EPYC).", "r²SCAN+rVV10 single point on a slab in our DFT code, with a search for lower electronic states, 4 runs (175 to 177 atoms): 311 to 622 s each on 16 vCPUs (AMD EPYC, Intel Xeon).", "optB88-vdW single point on a slab in our DFT code, with a search for lower electronic states, 4 runs (175 to 177 atoms): 117 to 573 s each on 16 vCPUs (AMD EPYC, Intel Xeon).", "RPBE single point on a slab in our DFT code, with a search for lower electronic states, 4 runs (175 to 177 atoms): 86 to 417 s each on 16 vCPUs (AMD EPYC, Intel Xeon).", "rev-vdW-DF2 force constants of an adsorbate by finite differences in our DFT code (177 atoms): 1,112 s on 16 vCPUs (Intel Xeon).", "rev-vdW-DF2 relaxation with a molecule's height held in our DFT code, with the learned potential PET-MAD choosing the steps, 2 runs (177 atoms): 178 to 822 s each on 16 vCPUs (AMD EPYC, Intel Xeon).", "a run of our DFT code that needed more memory, 2 runs (175 to 177 atoms): 310 to 332 s each on 16 vCPUs (AMD EPYC).", "rev-vdW-DF2 single point on a slab in our DFT code, with a search for lower electronic states, 2 runs (175 to 177 atoms): 605 to 1,927 s each on 32 vCPUs (AMD EPYC, Intel Xeon)."]}